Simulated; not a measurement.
{"formula": "CaCu9Sn4", "space_group": "I4/mcm", "property": "Bader charges", "method": {"name": "r²SCAN, with Bader's analysis of the density", "program": "our DFT code", "known_error": "In our tests on over 100 crystals, our DFT code's and VASP's mean charges of an element differed by 0.01 e in the median, and by about 0.3 e at most, in perchlorates, where our DFT code's match a calculation with all the electrons."}, "notes": ["A Bader charge is not an oxidation state: in a salt it's usually smaller, and in an alloy it also counts how the atoms share the space.", "Our own script averages the atoms' charges, and gives any maximum of the density on a bond between two like atoms of a non-metal or metalloid to those atoms.", "Electrons between the atoms, as in an electride, count as an atom's unless the density has a maximum there.", "The values leave out spin–orbit coupling."], "values": {"mean_charges_e": {"Ca": 1.45, "Cu": -0.17, "Sn": 0.02}, "mean_basin_volumes_Å3": {"Ca": 15.3, "Cu": 14.1, "Sn": 21.3}}, "structure": {"cell": {"a": 8.58, "c": 12.341}, "sites": [["Ca", "4a", 0, 0, 0.25], ["Cu", "4d", 0, 0.5, 0], ["Cu", "16k", 0.0549, 0.2023, 0], ["Cu", "16l", 0.1075, 0.6075, 0.3259], ["Sn", "16l", 0.186, 0.686, 0.1262]], "relaxed_in": "r²SCAN", "starting_structure": "a calculated one from the Materials Project"}, "ground_state": {"method": "r²SCAN", "program": "our DFT code", "energy_above_hull_meV_per_atom": 0, "magnetic_order": "none"}, "run_times": {"this_property": ["Our DFT code, r²SCAN single point with Bader charges (28 atoms, 200 k-points): 36 s on 16 vCPUs (AMD EPYC)."]}}